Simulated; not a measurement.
{"formula": "Ag2InGaO4", "space_group": "P-3m1", "property": "effective masses", "method": {"name": "r²SCAN without spin–orbit coupling or phonons, as the bare bands' conductivity masses, averaged over each edge's carriers at 300 K", "program": "The DFT code and BoltzTraP2 26.3.1"}, "notes": ["A carrier's mass is the harmonic mean over directions.", "The distance to the next band is the least at one k-point, among the states within 0.1 eV of the edge.", "The remaining notes are on the crystal's structure and ground state.", "r²SCAN puts Cu's and Ag's filled d levels too high, so such a compound's gap is typically 0.8 to 1.5 eV too narrow, and can close."], "caution": "Some of these results are doubtful; see the notes after them.", "values": {"electron_mass_mₑ": 0.33, "electron_masses_by_direction_mₑ": {"in the ab plane": 0.39, "along c": 0.26}, "electron_density_of_states_mass_mₑ": 0.33, "effective_density_of_conduction_states_at_300_K_per_cm3": 4.8e+18, "conduction_bottom_at": "Γ", "distance_to_the_next_conduction_band_eV": 1.53, "hole_mass_mₑ": 1.9, "hole_masses_by_direction_mₑ": {"in the ab plane": 1.6, "along c": 2.8}, "hole_density_of_states_mass_mₑ": 9.9, "effective_density_of_valence_states_at_300_K_per_cm3": 7.8e+20, "valence_top_at": "M", "distance_to_the_next_valence_band_eV": 0.0}, "structure": {"cell": {"a": 3.129, "c": 12.581}, "sites": [["Ag", "2d", "1/3", "2/3", 0.2575], ["In", "1a", 0, 0, 0], ["Ga", "1b", 0, 0, 0.5], ["O", "2d", "1/3", "2/3", 0.0915], ["O", "2d", "1/3", "2/3", 0.4242]], "relaxed_in": "r²SCAN", "starting_structure": "a calculated one from the Open Quantum Materials Database"}, "ground_state": {"method": "r²SCAN", "program": "dft", "energy_above_hull_meV_per_atom": 49, "magnetic_order": "none"}, "notes_on_the_results": {"notes": ["The gap of these bands, 0.85 eV, is well under HSE06's with spin–orbit coupling, 1.74, so a light band's mass is probably too light."], "on_the_method": {"known_error": "These bands' gap is far from HSE06's, which our tests don't cover, and a light band's mass can then be off by a factor of two or more."}}, "run_times": {"this_property": ["r²SCAN single point with band energies (8 atoms, 300 k-points, bands at 77 k-points): 10 s on 4 vCPUs (AMD EPYC).", "r²SCAN single point with band energies, 4 runs (8 atoms, 300 k-points): from 5 s (bands at 254 k-points) to 7 s (bands at 320 k-points) on 16 vCPUs (AMD EPYC), summing to 25 s.", "BoltzTraP2, band interpolation and Boltzmann transport (8 atoms, 3 bands, 540 irreducible k-points): 8 s on 4 vCPUs (AMD EPYC).", "Together these used 7.9 vCPU-minutes."]}}